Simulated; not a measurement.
{"formula": "HgNpSnCl6", "space_group": "P312", "property": "Mössbauer parameters", "of": {"nucleus": "119Sn"}, "method": {"name": "r²SCAN+rVV10", "program": "dft", "known_error": "In our tests its isomer shifts missed 27 measured ones by 0.12 mm/s on average, and its splittings were typically a quarter off, and too large for tin(II)."}, "notes": ["The parameters are for atoms at rest. Velocities are for the γ ray of 23.87 keV. The splitting has the sign of eQVzz, for the excited level's tabulated quadrupole moment Q of −132 mb (Stone, IAEA, INDC(NDS)-0833, 2021).", "The hyperfine field rests on the calculated magnetic order, leaves out its orbital and dipolar parts, and isn't given as a value. At Sb in Pd₂MnSb it was 15% too large (Phys. Rev. C 13, OSTI 7362589).", "The isomer shift is against CaSnO₃ or SnO₂, from the density at the nucleus by a straight line that is fitted to the measured shifts of 27 sites. How well it ranks similar crystals hasn't been tested.", "Spin–orbit coupling is left out, which can move the gradients at and beside Hg, Np and Sn. In our tests it moved some heavy elements' by next to nothing, and Bi's in Bi₂Se₃ by over half.", "The gradients are those of the magnetic state, whose order, uneven filling of the orbitals or slight distortion can give a site a gradient or an asymmetry that the structure's symmetry forbids.", "The remaining notes are on the crystal's structure and ground state.", "A partly filled 5f shell has several states in r²SCAN, and a calculation can end in one that is up to 0.1 eV per atom above the lowest, with another gap and another ranking of the magnetic orders.", "The ground state's moments on neptunium are the spins alone, without the orbital moments that spin–orbit coupling brings. The real moments on neptunium, and their order, may be quite different, or they may vanish.", "r²SCAN puts the filled 5f levels of neptunium too high and the empty ones too low, so the real gap may be much wider than r²SCAN's, as it was by 1.5 to 2 eV in our tests of three dioxides.", "r²SCAN+rVV10 can choose the wrong magnetic order, or give one to a crystal that really has none."], "caution": "The crystal's structure or ground state is in some doubt; see the notes after the results.", "values": {"sites": {"Sn": {"isomer_shift_mm_per_s": 4.3, "quadrupole_splitting_mm_per_s": -0.1, "Vzz_1e21_V_per_m2": 1.25, "asymmetry": 0, "Vzz_axis": "along c", "contact_hyperfine_field_T": null}}}, "structure": {"cell": {"a": 7.232, "c": 7.238}, "sites": [["Hg", "1a", 0, 0, 0], ["Np", "1d", "1/3", "2/3", 0.5], ["Sn", "1f", "2/3", "1/3", 0.5], ["Cl", "6l", 0.0214, 0.3848, 0.2942]], "relaxed_in": "r²SCAN+rVV10", "starting_structure": "a calculated one from the Alexandria database"}, "ground_state": {"method": "r²SCAN+rVV10", "program": "dft", "energy_above_hull_meV_per_atom": 173, "magnetic_order": "ferromagnetic", "kind_of_order_is_decided_in_this_method": false}, "notes_on_the_results": {"notes": ["At Sn the calculation gives a contact hyperfine field of −14.3 T, counted as positive along the crystal's net spin moment.", "By Löwdin's projections, Sn's valence shell holds 1.95 s and 1.27 p electrons, of which the p orbital along the axis of Vzz holds 0.41 electrons, and the two across it 0.43 each on average. These counts move charge from anions to cations, so they compare only between sites with like neighbours, and to about 0.03 electron. In our tests an imbalance of under 0.2 electron followed the gradient poorly. In a few test crystals an s electron was worth about +3.6 mm/s of shift, and a p electron −0.4.", "The remaining notes are on the crystal's structure and ground state.", "The crystal's relaxation moved far from the starting structure.", "The crystal's strongest bonds, judged by their lengths, formed layers before its relaxation, and now form a three-dimensional network.", "The magnetic order is undecided, since the lowest states are too close to rank with confidence. The spins lie 7.2 Å or more apart and hardly couple, so they would be paramagnetic at all but the lowest temperatures.", "The gap depends on the order: in r²SCAN+rVV10 and on the same k-points, another state, with opposed spins and no net moment, has a gap that is 0.09 eV wider."]}, "run_times": {"this_property": ["r²SCAN+rVV10 single point with electric field gradients (9 atoms, 150 k-points, spin-polarised): 33 s on 16 vCPUs (Intel Xeon).", "r²SCAN+rVV10 single point (9 atoms, 150 k-points, spin-polarised): 38 s on 16 vCPUs (Intel Xeon).", "Together these used 19 vCPU-minutes."]}}